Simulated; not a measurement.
{"subject": "A step of wet etching: the Hf–O bond of Hf(OH)₃–OSi(OH)₃, attacked in water by F⁻, with 3 further water molecules", "context": "The cluster is a free molecule that stands for one site of a silicate of Hf, with no lattice to hold it. A metal starts with at most four neighbours here, fewer than it has in many solids, and so may react far more easily than its film. Its levels include its uptake of water, which is taken to be fast, so they aren't like for like with a nonmetal's. It can take up only the case's own few waters, which it shares with any second metal, so it may still have too few. The etchant is met in ammonium fluoride and buffered HF. Clusters and etchants are crossed systematically, so this needn't be a workable etch, and one step's rate isn't a film's etch rate.", "cluster_smiles": "O[Si](O)(O)[O:2][Hf:1]([OH])([OH])[OH]", "etchant_smiles": "[F-:3]", "numbered_atoms": "1 is the centre, 2 leaves it, and 3 or an atom like it attacks. Protons on N, O, S and halogens are free to move, so the names are of the starting forms.", "total_charge": -1, "method": {"search": "A learned potential (OrbMol-v2), with a correction for the solvent that we fitted to DFT, searched at random for the complexes, intermediates and saddles, with protons passing directly or by way of the other molecules. It kept only paths on which the named etchant breaks the named bond, though a water may bind the centre too, and which leave the cluster's other bonds whole. So an attack by another of the molecules, on another bond or on a capping group may be faster. It also left out structures with a further bridge to a metal, which can be much lower. Most of that search ran on a quicker network that we taught to copy the potential, which then refined the lowest. A second search tried more of the waters on each metal, and other ways of sharing them and their protons, at the minima and saddles of the likelier paths, and a third did so again at those that then seemed to decide the barrier. DFT converged those that seemed clearly lower, and ωB97M-V chose among them. B3LYP-D4 binds each of a metal's ligands about 10 kJ/mol more weakly than ωB97M-V. That, and its liking for H₃O⁺, were then allowed for in choosing those forms, the paths and the side wells. All structures are closed shells, so no path by way of radicals, or of the solid's own electrons and holes, was searched.", "structures_and_vibrations": "B3LYP-D4 in PySCF, in a C-PCM continuum of water with SMD's radii (but at least 2 Å for metals), then converged the lowest candidates, followed each saddle downhill to both its ends by relaxations in short steps, and gave the vibrations, by differences of its forces. Its basis is def2-SVP on H to F, and def2-TZVP on heavier atoms without the main groups' f functions, with diffuse functions on N, chalcogens and halogens. Every structure, vibration and energy here is from DFT or beyond. ", "energies": "Final energies are single points by PySCF, in the def2-TZVPD basis with density fitting, in SMD's continuum of water at 25 °C, with SMD18's radii for Br and I and at least 2 Å for each metal. Elements past Kr have def2's scalar-relativistic core potentials, and there is no other relativity, no spin–orbit coupling and no counterpoise correction. The second continuum is C-PCM, with 1.2 times the van der Waals radii (1.32 Å for H, and at least 2.4 Å for metals) and no surface tensions. The values in a vacuum are on the same structures. There most ions with two or more negative charges don't bind their last electrons, which only the basis holds in. CCSD(T) is a composite estimate of its basis limit in a vacuum, with ωB97M-V's solvation energy added: Hartree–Fock in quadruple zeta, MP2's correlation extrapolated from triple and quadruple zeta (both by PySCF), and Psi4's DLPNO-CCSD(T) less its local MP2 in triple zeta, with its normal cut-offs, but for a tight one on pairs and looser ones on triples. The bases are jun-cc-pV(n+d)Z for H, B to F and Al to Cl, cc-pwCVnZ for the d block, and aug-cc-pwCVnZ less its highest diffuse shell for the heavier p block, with core potentials from Cu on. The d block's outer cores and the heavier p block's d shells are correlated, and other cores are frozen. On 14 small reactions of ours, the local approximation was 0.014 eV (0.6% of their mean size) from canonical CCSD(T) on average, and at most 0.04 eV (3%), and bound every complex a little too weakly.", "charges_and_bond_orders": "Charges, Wiberg's bond orders (both in intrinsic atomic orbitals) and frontier levels are ωB97M-V's in SMD. Atoms are numbered by their lines in that point's own structure, and angles are in degrees.", "free_energies": "A free energy adds to each method's energy the zero-point and thermal terms of a rigid rotor and harmonic oscillator, with Grimme's free-rotor entropy for soft modes, at 1 mol/L. Each state is the lowest arrangement that was found for it, with no symmetry number or entropy of conformers, so values are for one bond. Changes of conformer and of hydrogen bonds, the moves of protons away from an intermediate's centre or within the reactants' and products' complexes, and a metal's uptake of water are all taken to be fast.", "barriers_and_rates": "The barrier is the largest rise in free energy along the path, from the separate reactants, their complex, or any intermediate that is reached before that rise's top. B3LYP-D4, with estimated thermal terms, judges which minima off the path are so reached. But where such a minimum seemed deep enough to raise the barrier, and its way in lay within about 30 kJ/mol of that top, ωB97M-V at 25 °C settles it for all methods. Every method's barrier is along the path that is lowest by ωB97M-V, which needn't be its own lowest. Rates are Eyring's, with no tunnelling or recrossing. The continuum is that of pure water at 25 °C at every temperature, which is a rough stand-in for a hot or concentrated bath, and its own entropy is counted in the energy. Bringing molecules together costs a gas's entropy here, so a barrier from the separate reactants probably grows too fast with temperature, by roughly 15 kJ/mol in 100 K, and these rates give no reliable activation energy."}, "known_errors": "These calculations missed their check against measurements, in every method. On 31 measured rates of molecules in water, ωB97M-V's barriers are 13 kJ/mol (17%) off on average, which is over a hundredfold in rate. It orders 49 of 53 clearly different pairs of molecules' rates rightly, but its differences are about as far off as the measured ones are large. Against 19 etch rates of Si, Ge and their compounds, each taken as one site's barrier, it's 27 kJ/mol (30%) off, and orders only 16 of 21 clear pairs rightly, so it doesn't predict selectivities. Its 22 activation energies are 30 kJ/mol (51%) too low on average. No molecule tested an oxidation, fluoride's attack on Si, or any bond of Si or Ge but Si–O, and nothing tested HfO₂, ZrO₂, a low-k film or any III–V compound but AlN. For metals, ωB97M-V's barriers are 15 kJ/mol (29%) too low on average for eight exchanges on dissolved Al and Ga. Against nine etch rates of metals' oxides they are 44 (54%) too low, and order only 8 of 14 clear pairs rightly. In our own tests, three new searches in place of the one, with an earlier and less thorough way of following them up, moved 102 barriers by 4 kJ/mol (6%) on average, 13 of them by over 10, and by at most 26. Converging and vibrating the structures again in a triple-zeta basis on every atom moved 21 smaller cases' barriers by 1.2 kJ/mol (1.4%) on average, and by at most 4. The forces leave out the grid's response. Adding it, on a finer grid, moved 34 structures' free energies by 0.3 kJ/mol on average (0.4% of a typical barrier), and by at most 3.", "separate_reactants": {"about": "The zero of every level is the cluster alone at 1 mol/L, and the etchant together with its waters at 1 mol/L, each in the continuum. Its metal has taken up no more water there, so the other levels include any that it then binds.", "cluster": {"centre": "Hf6", "centre's_charge": 1.9, "centre's_neighbours": [{"atoms": "Hf6–O5", "group": "O(Si), which leaves", "length_ang": 1.987, "bond_order": 0.79, "charge": -0.96, "hydrogen_bonds_accepted": 0}, {"atoms": "Hf6–O7", "group": "OH", "length_ang": 1.981, "bond_order": 0.89, "charge": -0.86, "hydrogen_bonds_accepted": 0, "angle_from_the_leaving_atom": 112}, {"atoms": "Hf6–O8", "group": "OH", "length_ang": 1.987, "bond_order": 0.88, "charge": -0.87, "hydrogen_bonds_accepted": 0, "angle_from_the_leaving_atom": 111}, {"atoms": "Hf6–O9", "group": "OH", "length_ang": 1.983, "bond_order": 0.88, "charge": -0.87, "hydrogen_bonds_accepted": 0, "angle_from_the_leaving_atom": 107}], "highest_filled_eV": -11.06, "lowest_empty_eV": 0.476, "imaginary_modes_counted_as_real_per_cm": ["8i"]}, "etchant_with_its_waters": {"molecules": "F⁻ + 3 H₂O", "highest_filled_eV": -11.043, "imaginary_modes_counted_as_real_per_cm": ["44i"]}}, "mechanism": "binding first: the metal takes a new group, beside its waters or in place of one, and the bond breaks afterwards", "lowest_path_found": [{"point": "the reactants' complex", "molecules": "HfSiH₁₀O₉ + F⁻ + H₂O", "free_energy_at_25_C_kJ_per_mol": {"ωB97M-V": -54.2, "PBE0-D3(BJ)": -42.2, "r²SCAN-D4": -58.7, "LC-ωPBE-D3(BJ)": -46.2, "ωB97M-V in C-PCM": -85.8}, "energy_without_thermal_terms_by_ωB97M-V_kJ_per_mol": -146.6, "centre": "Hf6", "centre's_charge": 1.7, "centre's_neighbours": [{"atoms": "Hf6–O5", "group": "O(Si), which leaves", "length_ang": 2.064, "bond_order": 0.66, "charge": -1.0, "hydrogen_bonds_accepted": 0}, {"atoms": "Hf6–O7", "group": "OH", "length_ang": 2.026, "bond_order": 0.81, "charge": -0.88, "hydrogen_bonds_accepted": 0, "angle_from_the_leaving_atom": 164}, {"atoms": "Hf6–O8", "group": "OH", "length_ang": 2.023, "bond_order": 0.81, "charge": -0.89, "hydrogen_bonds_accepted": 0, "angle_from_the_leaving_atom": 99}, {"atoms": "Hf6–O9", "group": "OH", "length_ang": 2.061, "bond_order": 0.7, "charge": -0.87, "hydrogen_bonds_accepted": 1, "angle_from_the_leaving_atom": 87}, {"atoms": "Hf6–O11", "group": "OH₂", "length_ang": 2.286, "bond_order": 0.34, "charge": -0.72, "hydrogen_bonds_accepted": 0, "angle_from_the_leaving_atom": 83}, {"atoms": "Hf6–O12", "group": "OH₂", "length_ang": 2.306, "bond_order": 0.33, "charge": -0.73, "hydrogen_bonds_accepted": 0, "angle_from_the_leaving_atom": 82}]}, {"point": "saddle 1", "what": "Between the two ends of its descents, Hf6–F10 forms.", "unstable_mode_per_cm": "103i", "that_mode_mostly_changes": ["Hf6–F10"], "free_energy_at_25_C_kJ_per_mol": {"ωB97M-V": -18.1, "PBE0-D3(BJ)": 0.5, "r²SCAN-D4": -21.9, "LC-ωPBE-D3(BJ)": -4.6, "ωB97M-V in C-PCM": -49.9}, "energy_without_thermal_terms_by_ωB97M-V_kJ_per_mol": -123.2, "centre": "Hf6", "centre's_charge": 1.7, "centre's_neighbours": [{"atoms": "Hf6–O5", "group": "O(Si), which leaves", "length_ang": 2.058, "bond_order": 0.66, "charge": -1.0, "hydrogen_bonds_accepted": 0}, {"atoms": "Hf6–O7", "group": "OH₂", "length_ang": 2.355, "bond_order": 0.29, "charge": -0.73, "hydrogen_bonds_accepted": 0, "angle_from_the_leaving_atom": 83}, {"atoms": "Hf6–O8", "group": "OH", "length_ang": 2.024, "bond_order": 0.82, "charge": -0.87, "hydrogen_bonds_accepted": 0, "angle_from_the_leaving_atom": 101}, {"atoms": "Hf6–F10", "group": "F", "length_ang": 2.789, "bond_order": 0.12, "charge": -0.69, "hydrogen_bonds_accepted": 3, "angle_from_the_leaving_atom": 75}, {"atoms": "Hf6–O11", "group": "OH₂", "length_ang": 2.349, "bond_order": 0.29, "charge": -0.72, "hydrogen_bonds_accepted": 0, "angle_from_the_leaving_atom": 87}, {"atoms": "Hf6–O12", "group": "OH", "length_ang": 2.069, "bond_order": 0.7, "charge": -0.86, "hydrogen_bonds_accepted": 1, "angle_from_the_leaving_atom": 94}, {"atoms": "Hf6–O13", "group": "OH", "length_ang": 2.042, "bond_order": 0.75, "charge": -0.91, "hydrogen_bonds_accepted": 0, "angle_from_the_leaving_atom": 155}]}, {"point": "intermediate 1", "what": "an intermediate with the bond whole, and a new group other than water on the metal", "molecules": "HfSiH₈O₈F⁻ + 2 H₂O", "free_energy_at_25_C_kJ_per_mol": {"ωB97M-V": -73.8, "PBE0-D3(BJ)": -59.8, "r²SCAN-D4": -76.9, "LC-ωPBE-D3(BJ)": -62.6, "ωB97M-V in C-PCM": -113.2}, "energy_without_thermal_terms_by_ωB97M-V_kJ_per_mol": -174.5, "centre": "Hf6", "centre's_charge": 1.73, "centre's_neighbours": [{"atoms": "Hf6–O5", "group": "O(Si), which leaves", "length_ang": 2.046, "bond_order": 0.7, "charge": -0.99, "hydrogen_bonds_accepted": 0}, {"atoms": "Hf6–O7", "group": "OH", "length_ang": 2.027, "bond_order": 0.8, "charge": -0.89, "hydrogen_bonds_accepted": 0, "angle_from_the_leaving_atom": 95}, {"atoms": "Hf6–O8", "group": "OH₂", "length_ang": 2.368, "bond_order": 0.28, "charge": -0.73, "hydrogen_bonds_accepted": 0, "angle_from_the_leaving_atom": 86}, {"atoms": "Hf6–O9", "group": "OH", "length_ang": 2.109, "bond_order": 0.61, "charge": -0.89, "hydrogen_bonds_accepted": 1, "angle_from_the_leaving_atom": 90}, {"atoms": "Hf6–F10", "group": "F", "length_ang": 2.033, "bond_order": 0.6, "charge": -0.62, "hydrogen_bonds_accepted": 0, "angle_from_the_leaving_atom": 171}, {"atoms": "Hf6–O13", "group": "OH", "length_ang": 2.109, "bond_order": 0.61, "charge": -0.89, "hydrogen_bonds_accepted": 1, "angle_from_the_leaving_atom": 90}]}, {"point": "saddle 2", "what": "Between the two ends of its descents, H20 moves from O12 to O5 and H24 moves from O13 to O12.", "unstable_mode_per_cm": "906i", "that_mode_mostly_changes": ["O5–H20", "O12–H20", "O13–H24"], "free_energy_at_25_C_kJ_per_mol": {"ωB97M-V": -35.2, "PBE0-D3(BJ)": -30.9, "r²SCAN-D4": -51.7, "LC-ωPBE-D3(BJ)": -32.8, "ωB97M-V in C-PCM": -73.6}, "energy_without_thermal_terms_by_ωB97M-V_kJ_per_mol": -115.4, "centre": "Hf6", "centre's_charge": 1.74, "centre's_neighbours": [{"atoms": "Hf6–O5", "group": "O(Si), which leaves", "length_ang": 2.26, "bond_order": 0.38, "charge": -0.95, "hydrogen_bonds_accepted": 1}, {"atoms": "Hf6–O7", "group": "OH", "length_ang": 2.081, "bond_order": 0.65, "charge": -0.88, "hydrogen_bonds_accepted": 1, "angle_from_the_leaving_atom": 85}, {"atoms": "Hf6–O8", "group": "OH", "length_ang": 2.026, "bond_order": 0.81, "charge": -0.88, "hydrogen_bonds_accepted": 0, "angle_from_the_leaving_atom": 177}, {"atoms": "Hf6–O9", "group": "OH", "length_ang": 2.098, "bond_order": 0.63, "charge": -0.88, "hydrogen_bonds_accepted": 1, "angle_from_the_leaving_atom": 85}, {"atoms": "Hf6–F10", "group": "F", "length_ang": 2.033, "bond_order": 0.61, "charge": -0.62, "hydrogen_bonds_accepted": 0, "angle_from_the_leaving_atom": 89}, {"atoms": "Hf6–O13", "group": "OH", "length_ang": 2.171, "bond_order": 0.5, "charge": -0.85, "hydrogen_bonds_accepted": 1, "angle_from_the_leaving_atom": 83}], "other_changing_bonds": [{"atoms": "O5–H20", "length_ang": 1.245, "bond_order": 0.38}, {"atoms": "O12–H20", "length_ang": 1.178, "bond_order": 0.45}, {"atoms": "O12–H24", "length_ang": 1.103, "bond_order": 0.54}, {"atoms": "O13–H24", "length_ang": 1.356, "bond_order": 0.3}]}, {"point": "intermediate 2", "what": "an intermediate with the bond whole, and a new group other than water on the metal", "molecules": "HfSiH₈O₈F⁻ + 2 H₂O", "free_energy_at_25_C_kJ_per_mol": {"ωB97M-V": -44.9, "PBE0-D3(BJ)": -34.7, "r²SCAN-D4": -52.1, "LC-ωPBE-D3(BJ)": -38.0, "ωB97M-V in C-PCM": -84.3}, "energy_without_thermal_terms_by_ωB97M-V_kJ_per_mol": -136.8, "centre": "Hf6", "centre's_charge": 1.74, "centre's_neighbours": [{"atoms": "Hf6–O5", "group": "OH(Si), which leaves", "length_ang": 2.428, "bond_order": 0.25, "charge": -0.87, "hydrogen_bonds_accepted": 0}, {"atoms": "Hf6–O7", "group": "OH", "length_ang": 2.08, "bond_order": 0.65, "charge": -0.88, "hydrogen_bonds_accepted": 1, "angle_from_the_leaving_atom": 86}, {"atoms": "Hf6–O8", "group": "OH", "length_ang": 2.014, "bond_order": 0.84, "charge": -0.87, "hydrogen_bonds_accepted": 0, "angle_from_the_leaving_atom": 175}, {"atoms": "Hf6–O9", "group": "OH", "length_ang": 2.115, "bond_order": 0.59, "charge": -0.88, "hydrogen_bonds_accepted": 1, "angle_from_the_leaving_atom": 80}, {"atoms": "Hf6–F10", "group": "F", "length_ang": 2.027, "bond_order": 0.62, "charge": -0.61, "hydrogen_bonds_accepted": 0, "angle_from_the_leaving_atom": 82}, {"atoms": "Hf6–O13", "group": "OH", "length_ang": 2.096, "bond_order": 0.64, "charge": -0.88, "hydrogen_bonds_accepted": 1, "angle_from_the_leaving_atom": 82}]}, {"point": "saddle 3", "what": "Between the two ends of its descents, Hf6–O5 breaks.", "unstable_mode_per_cm": "37i", "that_mode_mostly_changes": ["O5–Hf6"], "free_energy_at_25_C_kJ_per_mol": {"ωB97M-V": -19.8, "PBE0-D3(BJ)": -15.3, "r²SCAN-D4": -30.2, "LC-ωPBE-D3(BJ)": -12.3, "ωB97M-V in C-PCM": -51.9}, "energy_without_thermal_terms_by_ωB97M-V_kJ_per_mol": -116.2, "centre": "Hf6", "centre's_charge": 1.81, "centre's_neighbours": [{"atoms": "Hf6–O5", "group": "OH(Si), which leaves", "length_ang": 3.377, "bond_order": 0.05, "charge": -0.93, "hydrogen_bonds_accepted": 0}, {"atoms": "Hf6–O7", "group": "OH", "length_ang": 1.993, "bond_order": 0.87, "charge": -0.86, "hydrogen_bonds_accepted": 0, "angle_from_the_leaving_atom": 177}, {"atoms": "Hf6–O8", "group": "OH", "length_ang": 2.071, "bond_order": 0.67, "charge": -0.88, "hydrogen_bonds_accepted": 1, "angle_from_the_leaving_atom": 75}, {"atoms": "Hf6–O9", "group": "OH", "length_ang": 2.092, "bond_order": 0.63, "charge": -0.88, "hydrogen_bonds_accepted": 1, "angle_from_the_leaving_atom": 71}, {"atoms": "Hf6–F10", "group": "F", "length_ang": 2.023, "bond_order": 0.62, "charge": -0.61, "hydrogen_bonds_accepted": 0, "angle_from_the_leaving_atom": 80}, {"atoms": "Hf6–O13", "group": "OH", "length_ang": 2.068, "bond_order": 0.67, "charge": -0.87, "hydrogen_bonds_accepted": 1, "angle_from_the_leaving_atom": 78}]}, {"point": "the products' complex", "molecules": "HfH₆O₅F⁻ + SiH₄O₄ + H₂O", "free_energy_at_25_C_kJ_per_mol": {"ωB97M-V": -49.3, "PBE0-D3(BJ)": -37.0, "r²SCAN-D4": -54.9, "LC-ωPBE-D3(BJ)": -40.8, "ωB97M-V in C-PCM": -83.2}, "energy_without_thermal_terms_by_ωB97M-V_kJ_per_mol": -142.1, "centre": "Hf6", "centre's_charge": 1.73, "centre's_neighbours": [{"atoms": "Hf6–O5", "group": "OH(Si), which leaves", "length_ang": 5.169, "bond_order": 0, "charge": -0.95, "hydrogen_bonds_accepted": 0}, {"atoms": "Hf6–O7", "group": "OH", "length_ang": 2.019, "bond_order": 0.82, "charge": -0.89, "hydrogen_bonds_accepted": 0}, {"atoms": "Hf6–O8", "group": "OH", "length_ang": 2.149, "bond_order": 0.53, "charge": -0.85, "hydrogen_bonds_accepted": 2}, {"atoms": "Hf6–O9", "group": "OH", "length_ang": 2.094, "bond_order": 0.63, "charge": -0.88, "hydrogen_bonds_accepted": 1}, {"atoms": "Hf6–F10", "group": "F", "length_ang": 2.041, "bond_order": 0.59, "charge": -0.63, "hydrogen_bonds_accepted": 0}, {"atoms": "Hf6–O12", "group": "OH", "length_ang": 2.047, "bond_order": 0.76, "charge": -0.91, "hydrogen_bonds_accepted": 0}, {"atoms": "Hf6–O13", "group": "OH₂", "length_ang": 2.363, "bond_order": 0.28, "charge": -0.71, "hydrogen_bonds_accepted": 0}]}], "barrier": {"at_25_C_kJ_per_mol": {"ωB97M-V": 54.0, "PBE0-D3(BJ)": 44.4, "r²SCAN-D4": 46.7, "LC-ωPBE-D3(BJ)": 50.3, "ωB97M-V in C-PCM": 61.4}, "range_over_the_methods_kJ_per_mol": 17.0, "that_range_as_percent_of_ωB97M-V's_barrier": 32, "by_ωB97M-V_it_runs": "from intermediate 1 to saddle 3", "its_parts_by_ωB97M-V_kJ_per_mol": {"energy_in_a_vacuum": 39.2, "the_continuum": 19.1, "zero_point_energy": -5.0, "thermal_enthalpy": -1.7, "minus_T_times_entropy": 2.4}, "the_same_rise_by_the_structures'_B3LYP-D4_kJ_per_mol": 44.5}, "rates": [{"celsius": 25, "barrier_by_ωB97M-V_kJ_per_mol": 54.0, "log10_of_the_rate_per_second_with_1_mol_per_L_of_etchant": {"ωB97M-V": 3.3, "PBE0-D3(BJ)": 5.0, "r²SCAN-D4": 4.6, "LC-ωPBE-D3(BJ)": 4.0, "ωB97M-V in C-PCM": 2.0}}, {"celsius": 80, "barrier_by_ωB97M-V_kJ_per_mol": 54.6, "log10_of_the_rate_per_second_with_1_mol_per_L_of_etchant": {"ωB97M-V": 4.8, "PBE0-D3(BJ)": 6.2, "r²SCAN-D4": 5.9, "LC-ωPBE-D3(BJ)": 5.3, "ωB97M-V in C-PCM": 3.7}}], "net_reaction": {"about": "That bond's reaction with the neutral reagent, between separate molecules in the continuum with no explicit water, each at 1 mol/L but for water, which is pure. Against eight measured equilibria, ωB97M-V's net reactions are 28 kJ/mol (109%) too favourable for the four in which HF replaces a borate's OH, and 6 (47%) off on average for the rest. Against the NBS tables (Wagman et al., J. Phys. Chem. Ref. Data 11, Suppl. 2, 1982), ωB97M-V in SMD hydrates a lone HF 14 kJ/mol (43%) too weakly, and a water 4 kJ/mol (16%) too strongly, which by itself makes the side with HF too high.", "smiles": "F + O[Si](O)(O)[O][Hf]([OH])([OH])[OH] >> O[Si](O)(O)O + [OH][Hf]([OH])([OH])[F]", "free_energy_at_25_C_kJ_per_mol": {"ωB97M-V": -39.2, "PBE0-D3(BJ)": -38.3, "r²SCAN-D4": -43.3, "LC-ωPBE-D3(BJ)": -40.0, "CCSD(T)": -35.7, "ωB97M-V in C-PCM": -32.9}, "energy_without_thermal_terms_by_ωB97M-V_kJ_per_mol": -32.7}, "other_saddles_or_held_points": {"about": "These are the structures' own B3LYP-D4 energies, with no thermal terms, above the reactants' complex. None is on the paths above.", "list": [{"between": ["the products' complex", "intermediate 1"], "is_a_saddle": true, "energy_kJ_per_mol": 39.9, "changing_bonds_ang": ["O–Hf 3.09", "O–H 1.35", "O–H 1.10"]}]}, "starts_in_the_search": 10935, "series": ["M(OH)₃–OSi(OH)₃, in which what changes is the element M", "Hf(OH)₃–OSi(OH)₃ with each etchant"], "structures_ang": {"the separate cluster": ["O -0.300 -2.809 -0.740", "Si 0.590 -1.443 -0.924", "O 2.112 -1.805 -0.427", "O 0.526 -1.087 -2.529", "O 0.088 -0.215 -0.023", "Hf -0.553 1.296 1.098", "O 0.951 2.336 1.858", "O -1.568 0.622 2.669", "O -1.733 2.408 -0.042", "H -1.202 -2.825 -1.094", "H 2.586 -2.518 -0.880", "H 0.866 -0.228 -2.821", "H 1.786 2.543 1.414", "H -2.503 0.371 2.677", "H -1.649 3.352 -0.239"], "the reactants' complex": ["O -0.394 -0.445 -2.876", "Si -0.809 0.871 -1.989", "O -2.423 0.905 -1.657", "O -0.566 2.182 -2.967", "O 0.006 0.930 -0.601", "Hf -0.321 0.654 1.419", "O -0.524 -0.150 3.268", "O 0.224 2.482 2.092", "O -2.316 1.012 1.046", "F 0.391 -2.391 -1.379", "O 1.870 0.002 1.406", "O -0.646 -1.526 0.741", "O 2.680 -1.463 -0.622", "H -0.096 -1.238 -2.344", "H -2.584 0.936 -0.675", "H 0.271 2.219 -3.453", "H -0.623 -1.049 3.603", "H 0.418 3.229 1.510", "H -3.006 0.671 1.632", "H 2.205 -0.554 0.632", "H 2.213 -0.407 2.215", "H -0.594 -2.213 1.420", "H -0.235 -1.909 -0.105", "H 1.828 -1.846 -0.981", "H 3.030 -0.904 -1.332"], "saddle 1": ["O -1.005 1.354 -2.261", "Si -1.235 1.732 -0.675", "O -1.332 3.378 -0.556", "O -2.716 1.257 -0.140", "O -0.065 1.071 0.204", "Hf 1.206 -0.512 0.538", "O 2.640 0.704 -0.880", "O 2.464 0.292 1.905", "O -2.435 -1.122 1.193", "F 0.864 -0.437 -2.229", "O -0.402 -1.857 -0.519", "O 0.088 -1.275 2.102", "O 2.394 -2.081 -0.006", "H -0.291 0.665 -2.376", "H -0.658 3.889 -1.026", "H -2.719 0.409 0.365", "H 2.119 0.449 -1.692", "H 2.327 0.191 2.857", "H -3.085 -1.667 1.660", "H -0.299 -1.536 -1.442", "H 2.560 1.668 -0.796", "H 0.290 -0.986 3.002", "H -1.582 -1.179 1.708", "H 2.196 -2.703 -0.718", "H -1.324 -1.703 -0.219"], "intermediate 1": ["O 0.017 0.756 3.656", "Si 0.546 0.568 2.103", "O 1.705 -0.585 2.265", "O 1.190 2.017 1.660", "O -0.602 0.114 1.075", "Hf -1.408 -0.468 -0.714", "O -3.291 -0.665 0.011", "O 0.780 -0.253 -1.596", "O -0.733 -2.440 -0.392", "F -1.921 -1.017 -2.603", "O 0.932 2.429 -1.011", "O 1.832 -2.166 0.067", "O -1.513 1.545 -1.333", "H 1.115 0.665 -1.483", "H 1.820 -1.203 1.500", "H 1.141 2.243 0.698", "H -4.047 -0.928 -0.531", "H 1.406 -0.850 -1.127", "H -0.923 -3.116 -1.057", "H 2.377 -2.956 -0.059", "H 1.167 3.226 -1.508", "H -0.542 1.525 3.841", "H -0.046 2.251 -1.178", "H 0.871 -2.439 -0.077", "H -1.875 1.748 -2.207"], "saddle 2": ["O 2.070 0.808 1.937", "Si 1.588 -0.644 1.362", "O 1.686 -1.599 2.702", "O 2.563 -1.220 0.183", "O 0.071 -0.565 0.759", "Hf -0.784 -0.554 -1.333", "O 0.182 1.278 -1.534", "O -1.609 -0.471 -3.182", "O 0.969 -1.580 -1.859", "F -1.707 -2.319 -0.928", "O 1.111 2.801 0.414", "O -1.823 0.250 1.998", "O -2.482 0.365 -0.340", "H 1.750 1.596 1.417", "H 1.608 -2.556 2.571", "H 2.060 -1.413 -0.670", "H 0.290 1.695 -2.400", "H -1.417 0.191 -3.859", "H 0.906 -2.518 -2.089", "H -0.838 -0.186 1.522", "H 0.729 2.260 -0.342", "H -2.288 -0.466 2.461", "H 0.347 3.220 0.838", "H -2.283 0.362 1.001", "H -2.700 1.263 -0.629"], "intermediate 2": ["O 2.009 0.859 1.856", "Si 1.653 -0.633 1.318", "O 1.899 -1.571 2.642", "O 2.538 -1.141 0.056", "O 0.077 -0.698 0.797", "Hf -0.870 -0.496 -1.430", "O 0.291 1.221 -1.605", "O -1.708 -0.490 -3.262", "O 0.900 -1.558 -1.893", "F -1.805 -2.210 -0.886", "O 0.734 2.768 0.498", "O -1.912 0.307 2.170", "O -2.313 0.626 -0.405", "H 1.565 1.621 1.385", "H 1.926 -2.531 2.517", "H 1.985 -1.349 -0.774", "H 1.135 1.187 -2.078", "H -1.456 0.111 -3.976", "H 0.827 -2.504 -2.088", "H -0.628 -0.392 1.448", "H 0.515 2.223 -0.318", "H -2.537 -0.337 2.536", "H -0.119 2.947 0.920", "H -2.231 0.496 1.236", "H -2.473 1.545 -0.665"], "saddle 3": ["O 2.688 -0.141 0.313", "Si 1.778 0.412 1.541", "O 2.834 1.254 2.484", "O 1.148 -0.762 2.493", "O 0.589 1.354 0.924", "Hf -0.485 0.303 -2.100", "O -1.042 -0.258 -3.930", "O -2.210 0.787 -1.062", "O 1.601 0.159 -2.036", "F -0.203 2.266 -2.502", "O -1.142 -1.813 1.525", "O -1.965 0.865 1.597", "O -0.467 -1.452 -1.007", "H 2.288 -0.051 -0.612", "H 2.528 1.533 3.359", "H 0.324 -1.221 2.184", "H -1.223 -1.179 -4.166", "H -2.737 1.536 -1.377", "H 2.095 0.869 -2.470", "H -2.159 0.864 0.618", "H -1.419 -2.726 1.692", "H -1.860 -0.087 1.797", "H -0.954 -1.743 0.541", "H -0.343 1.223 1.253", "H 0.334 -1.994 -1.061"], "the products' complex": ["O -3.381 2.297 0.592", "Si -1.874 1.769 0.223", "O -2.060 0.917 -1.153", "O -1.317 0.793 1.426", "O -0.897 3.071 0.056", "Hf 1.063 -1.706 -0.175", "O 2.907 -1.417 -0.946", "O 1.155 0.010 1.115", "O 0.052 -0.549 -1.598", "F 1.633 -2.754 1.481", "O 1.706 2.358 -0.036", "O 0.593 -3.472 -1.099", "O -1.113 -1.865 0.735", "H -3.478 2.922 1.326", "H -1.271 0.323 -1.378", "H -0.328 0.574 1.400", "H 3.349 -2.029 -1.550", "H 1.608 -0.092 1.964", "H 1.594 1.455 0.378", "H -1.445 -0.983 1.026", "H 2.006 2.185 -0.941", "H 0.629 -4.344 -0.686", "H 0.575 -0.118 -2.289", "H 0.080 2.887 -0.013", "H -1.789 -2.231 0.143"]}, "run_times": ["search by a learned potential (OrbMol-v2) plus a model of solvation (25 atoms): 792 s on 32 vCPUs (AMD EPYC).", "convergence of saddles, with the descents to their ends, by B3LYP-D4 in C-PCM water, in PySCF, 6 runs (25 atoms): 634 to 1,324 s each on 8 vCPUs (AMD EPYC, Intel Xeon).", "relaxation of the lowest candidates by B3LYP-D4 in C-PCM water, in PySCF, 6 runs (15 to 25 atoms): 341 to 790 s each on 8 vCPUs (AMD EPYC, Intel Xeon).", "search by a learned potential (OrbMol-v2) plus a model of solvation, 5 runs (10 to 25 atoms): 97 to 1,382 s each on 16 vCPUs (AMD EPYC, Intel Xeon).", "vibrations by B3LYP-D4 in C-PCM water, in PySCF, 8 runs (15 to 25 atoms): 235 to 1,402 s each on 16 vCPUs (AMD EPYC, Intel Xeon).", "def2-TZVPD single points in PySCF, in four functionals in SMD water, and in ωB97M-V also in C-PCM and a vacuum, 11 runs (25 atoms): 477 to 907 s each on 8 vCPUs (AMD EPYC, Intel Xeon).", "relaxation of the lowest candidates by B3LYP-D4 in C-PCM water, in PySCF, 4 runs (2 to 10 atoms): 12 to 149 s each on 4 vCPUs (AMD EPYC, Intel Xeon).", "vibrations by B3LYP-D4 in C-PCM water, in PySCF, 4 runs (2 to 10 atoms): 7 to 90 s each on 4 vCPUs (AMD EPYC, Intel Xeon).", "search by a learned potential (OrbMol-v2) plus a model of solvation, 3 runs (2 to 9 atoms): 11 to 249 s each on 4 vCPUs (AMD EPYC).", "def2-TZVPD single points in PySCF, in four functionals in SMD water, and in ωB97M-V also in C-PCM and a vacuum, 5 runs (2 to 15 atoms): 11 to 438 s each on 4 vCPUs (AMD EPYC, Intel Xeon)."]}